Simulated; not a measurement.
{"material": "amorphous SiO₂/largely crystalline HfO₂ with an oxide layer of 75% Ti and 25% Ho", "family": "dipole layers between amorphous silica and largely crystalline hafnia", "design": {"dopant": "Ho", "codopant": "Ti", "share": 75}, "added_cations_1e14_per_cm2": {"Ho": 1.81, "Ti": 5.44}, "method": "Learned potentials made this structure. NEP89 quenched the two films, and PET-MAD relaxed them, and then, with every mass set to 25 u, melted the middle of the stack at 5000 K, held it at 3200 K for 4.5 ps, cooled it to 1400 K in 9 ps and then to 100 K, and relaxed it. r²SCAN in our DFT code at 500 eV (PAW, Γ point, dipole correction) then relaxed it for up to 12 steps, towards 0.12 eV/Å. Atoms tagged 0 stayed where the potentials put them, and those tagged 2 moved as one body. The undoped stacks' and crystalline oxides' values were calculated beforehand in our DFT code, with the same PAW files. A threshold shift is the vacuum step of a blank, which is the same stack with a layer of HfO₂, less this stack's. The learned potential is poor for open 4f shells, so it melted Y in place of Ho, and only the DFT relaxation tells the two apart. There Ho is trivalent, with its 4f electrons held in the core, so their levels are left out of the gap.", "check_against_measurements": "This method missed its check: for six elements, differences between mean shifts were 0.32 V off, where 0.25 was allowed and predicting no change gives 0.44. That supports a large change's direction, and not its size. The other quantities are unchecked. No measured shift was compared for Ho. Measured with Ti alone, in other stacks: about +0.25 V for 1 nm of its oxide (Maeng et al., Applied Physics Letters 96, 082905, 2010).", "limits": "There is no silicon channel, gate metal or fixed charge, and the layer was put at the interface by hand. The potentials have no explicit long-range electrostatics. PET-MAD's energies favour large dipoles more than r²SCAN's do, so it probably exaggerates differences between layers. The slab's free faces can set its gap. The melt's height is fixed by an assumed volume for each oxide, which the added thickness mostly repeats.", "note": "This is one small glass. Its step scatters from glass to glass by 0.6 to 1.2 V, depending on the layer, so only the mean of many is a prediction. A state's shares are as our DFT code divides it among the atoms, and another division would give other shares.", "caution": "Some of these results are doubtful; see the notes after them.", "zero_of_the_shifts": "The blank only adds HfO₂ to HfO₂, which should shift nothing, yet its vacuum step lies 0.26 ± 0.05 V from that of the stack with no layer, for an unknown cause. So the zero of these shifts is unsure by about that much, and those from the blank were mostly more negative than the measured ones. This layer's mean shift is negative from the blank and positive from the stack with no layer, so the calculation doesn't show which way it moves a threshold.", "threshold_shift_of_all_cells_V": {"mean": -0.212, "standard_error": 0.063, "cells": 127, "mean_from_the_stack_with_no_layer": 0.057}, "r2SCAN": {"vacuum_step_hafnia_less_silica_eV": -1.908, "slab_gap_eV": 3.084, "highest_filled_state_shares": {"O": 0.94, "Si": 0.0, "Hf": 0.03, "Ti": 0.02, "Ho": 0.01}, "lowest_empty_state_shares": {"O": 0.19, "Si": 0.0, "Hf": 0.04, "Ti": 0.77, "Ho": 0.0}, "threshold_shift_V": 0.817, "largest_force_left_eV_per_angstrom": 0.479, "dopants": {"Ho": {"effective_coordination_number": 5.81, "oxygen_bond_angstrom": 2.317, "share_of_its_oxygens_on_Si": 0.17, "share_of_its_oxygens_on_Hf": 0.75}, "Ti": {"effective_coordination_number": 4.31, "oxygen_bond_angstrom": 1.864, "share_of_its_oxygens_on_Si": 0.17, "share_of_its_oxygens_on_Hf": 0.75}}, "Si_O_Si_bridges": 45, "oxygens_on_one_Si": 6, "O_O_bonds": 0}, "structure_from_the_learned_potentials": {"cell_angstrom": [10.5, 10.5, 29.0], "elements": "O O O Si O O Si Si O O O O O O Si O O Si Si O O O Si O O Si Si Si Si O O O Si Si O O O O O O O O O Si O Si O O O O O O Si Si Si O Si O Si O Si O O Si O Si Si O O O O O O O Hf Hf O O O Hf O O O Hf O Hf Hf O O O O Hf O Hf O O Hf O Hf O Hf O O Hf O Hf O O O O O O Hf O O O O Hf Hf Hf O O O O O Hf O Hf O O O Hf Hf Hf O O Hf O Hf O O O O O O O O Ti O Ti O Ti Ho Ti Ho Ti O O O O O O Ti O O O O", "tags": "01010100010011000111100111110000001010000111001100110011100000001111001121211112211112222111111121111222212212222111221122211112121121122122112111111111111111111111111", "positions_angstrom": [[1.491, 1.993, 8.725], [2.222, 4.426, 10.061], [9.067, 2.102, 5.219], [5.816, 9.659, 10.778], [9.126, 8.83, 7.377], [2.572, 7.66, 9.972], [10.117, 4.784, 8.101], [3.852, 3.66, 6.388], [1.049, 8.034, 7.444], [5.098, 8.342, 10.158], [8.272, 7.332, 5.376], [5.706, 0.946, 7.946], [7.515, 1.976, 9.805], [0.302, 10.114, 8.929], [5.2, 6.271, 7.003], [8.322, 10.027, 5.182], [3.523, 3.583, 7.948], [0.782, 0.914, 9.73], [1.985, 4.608, 11.644], [0.494, 4.056, 11.994], [8.408, 8.41, 11.668], [2.605, 4.09, 5.476], [10.39, 8.672, 8.379], [9.327, 0.288, 16.079], [9.414, 6.125, 11.702], [8.582, 2.048, 11.045], [7.638, 8.811, 13.039], [9.687, 4.631, 11.219], [1.323, 4.971, 5.85], [8.034, 4.657, 5.573], [4.728, 7.453, 5.997], [4.507, 6.543, 8.45], [7.152, 0.854, 8.697], [3.943, 8.838, 6.293], [1.902, 0.418, 10.796], [4.949, 4.838, 6.298], [10.058, 4.72, 9.661], [9.481, 3.463, 7.397], [6.614, 1.457, 5.5], [8.233, 0.871, 7.478], [0.058, 4.29, 5.111], [6.975, 10.045, 9.678], [10.032, 1.669, 10.394], [3.94, 7.898, 9.126], [1.112, 4.947, 7.478], [1.286, 8.006, 5.831], [8.476, 1.257, 12.42], [3.522, 2.377, 10.409], [4.82, 10.1, 5.866], [6.773, 6.34, 7.264], [8.479, 3.634, 11.452], [9.878, 7.687, 9.55], [9.26, 3.594, 5.78], [5.319, 1.043, 6.356], [2.673, 3.078, 9.22], [2.09, 6.19, 12.104], [3.336, 1.044, 11.328], [9.29, 6.03, 7.462], [9.034, 8.709, 5.752], [0.013, 8.662, 5.103], [8.076, 6.075, 6.38], [2.578, 8.879, 5.442], [1.52, 6.485, 5.354], [8.101, 0.973, 5.855], [6.328, 9.514, 12.328], [2.078, 7.731, 11.505], [9.672, 7.618, 11.145], [2.911, 8.777, 12.37], [3.565, 8.89, 7.872], [4.25, 2.17, 5.96], [4.647, 0.246, 10.873], [4.43, 6.491, 13.305], [6.902, 5.411, 23.191], [10.315, 3.015, 15.054], [4.19, 5.648, 23.291], [3.822, 4.881, 19.712], [0.169, 7.42, 19.796], [0.794, 0.735, 13.915], [5.609, 0.87, 17.002], [4.306, 1.745, 23.33], [8.214, 0.296, 23.333], [1.112, 8.698, 14.583], [3.932, 5.942, 18.074], [7.212, 9.998, 17.482], [3.457, 8.958, 18.044], [6.971, 7.338, 22.504], [1.408, 3.604, 21.721], [5.268, 7.361, 23.724], [10.488, 3.528, 23.31], [6.245, 8.814, 18.685], [8.532, 4.561, 16.272], [7.827, 6.524, 16.468], [8.878, 10.259, 18.81], [9.936, 8.933, 15.643], [8.272, 1.424, 21.022], [5.702, 3.789, 19.832], [9.564, 9.118, 23.126], [2.555, 6.397, 20.243], [2.281, 2.116, 18.211], [8.213, 8.47, 16.672], [9.299, 1.868, 19.302], [8.03, 8.096, 23.897], [8.317, 6.221, 21.36], [9.18, 5.148, 22.884], [5.697, 1.995, 21.897], [4.683, 9.579, 19.6], [2.72, 2.154, 22.248], [4.9, 5.435, 21.476], [1.396, 5.063, 14.882], [2.336, 5.06, 22.728], [2.984, 0.037, 23.49], [8.489, 9.052, 21.415], [6.392, 3.916, 21.742], [0.353, 2.228, 18.148], [3.355, 9.547, 21.163], [2.302, 3.564, 19.905], [10.263, 6.808, 23.37], [4.179, 8.975, 22.96], [5.085, 7.732, 14.769], [4.0, 10.229, 16.573], [4.637, 3.695, 23.805], [5.498, 0.056, 23.45], [8.025, 3.335, 22.789], [8.903, 3.786, 19.673], [7.663, 1.895, 17.993], [9.461, 5.672, 19.476], [6.035, 0.596, 19.834], [9.391, 1.84, 22.667], [3.749, 0.933, 18.93], [0.212, 0.39, 23.278], [2.665, 1.357, 16.357], [5.517, 2.195, 18.545], [6.834, 0.155, 21.824], [9.323, 1.276, 14.288], [6.017, 3.695, 16.976], [2.883, 7.388, 23.186], [1.693, 0.258, 21.757], [1.032, 10.35, 19.802], [1.3, 6.866, 21.979], [5.804, 8.809, 21.557], [0.306, 1.924, 21.118], [0.116, 5.178, 21.298], [0.842, 8.834, 22.093], [8.007, 6.324, 18.385], [5.93, 6.149, 15.938], [7.54, 2.125, 14.95], [0.552, 8.232, 11.711], [3.156, 5.538, 14.074], [3.62, 9.438, 14.789], [4.563, 4.964, 16.562], [2.898, 3.963, 12.797], [10.312, 9.192, 19.198], [1.978, 7.13, 18.13], [2.144, 9.837, 13.678], [1.972, 2.589, 14.404], [10.437, 4.951, 15.892], [0.386, 5.428, 17.71], [3.818, 4.082, 15.174], [3.145, 1.117, 12.938], [3.505, 6.57, 15.665], [3.821, 3.443, 17.955], [6.995, 7.676, 14.015], [7.6, 3.0, 16.425], [0.46, 8.752, 17.51], [8.737, 9.582, 13.963], [9.674, 6.675, 15.521], [5.71, 9.111, 16.128]]}, "structure_after_r2SCAN": {"cell_angstrom": [10.5, 10.5, 29.0], "elements": "O O O Si O O Si Si O O O O O O Si O O Si Si O O O Si O O Si Si Si Si O O O Si Si O O O O O O O O O Si O Si O O O O O O Si Si Si O Si O Si O Si O O Si O Si Si O O O O O O O Hf Hf O O O Hf O O O Hf O Hf Hf O O O O Hf O Hf O O Hf O Hf O Hf O O Hf O Hf O O O O O O Hf O O O O Hf Hf Hf O O O O O Hf O Hf O O O Hf Hf Hf O O Hf O Hf O O O O O O O O Ti O Ti O Ti Ho Ti Ho Ti O O O O O O Ti O O O O", "tags": "01010100010011000111100111110000001010000111001100110011100000001111001121211112211112222111111121111222212212222111221122211112121121122122112111111111111111111111111", "positions_angstrom": [[1.491, 1.993, 8.725], [2.309, 4.445, 10.051], [9.067, 2.102, 5.219], [5.852, 9.656, 10.834], [9.126, 8.83, 7.377], [2.592, 7.672, 9.957], [10.117, 4.784, 8.101], [3.852, 3.66, 6.388], [1.049, 8.034, 7.444], [5.107, 8.393, 10.141], [8.272, 7.332, 5.376], [5.706, 0.946, 7.946], [7.563, 2.041, 9.72], [0.26, 10.123, 8.925], [5.2, 6.271, 7.003], [8.322, 10.027, 5.182], [3.523, 3.583, 7.948], [0.808, 0.898, 9.716], [2.117, 4.653, 11.635], [0.635, 4.094, 11.979], [8.49, 8.394, 11.579], [2.605, 4.09, 5.476], [10.39, 8.672, 8.379], [9.225, 0.549, 15.898], [9.513, 6.106, 11.716], [8.594, 2.051, 10.976], [7.832, 8.81, 12.993], [9.793, 4.607, 11.235], [1.323, 4.971, 5.85], [8.034, 4.657, 5.573], [4.728, 7.453, 5.997], [4.507, 6.543, 8.45], [7.152, 0.854, 8.697], [3.943, 8.838, 6.293], [1.968, 0.344, 10.707], [4.949, 4.838, 6.298], [10.089, 4.682, 9.662], [9.481, 3.463, 7.397], [6.614, 1.457, 5.5], [8.233, 0.871, 7.478], [0.058, 4.29, 5.111], [6.999, 10.092, 9.739], [10.096, 1.649, 10.456], [3.956, 7.907, 9.116], [1.112, 4.947, 7.478], [1.286, 8.006, 5.831], [8.34, 1.163, 12.258], [3.542, 2.34, 10.365], [4.82, 10.1, 5.866], [6.773, 6.34, 7.264], [8.594, 3.602, 11.496], [9.971, 7.646, 9.542], [9.26, 3.594, 5.78], [5.319, 1.043, 6.356], [2.679, 3.078, 9.211], [2.26, 6.235, 12.111], [3.346, 1.031, 11.301], [9.29, 6.03, 7.462], [9.034, 8.709, 5.752], [0.013, 8.662, 5.103], [8.076, 6.075, 6.38], [2.578, 8.879, 5.442], [1.52, 6.485, 5.354], [8.101, 0.973, 5.855], [6.392, 9.363, 12.376], [2.167, 7.767, 11.503], [9.773, 7.585, 11.131], [3.045, 8.819, 12.311], [3.565, 8.89, 7.872], [4.25, 2.17, 5.96], [4.732, 0.278, 11.036], [4.72, 6.646, 13.23], [7.329, 5.895, 22.971], [10.458, 2.875, 14.505], [4.617, 6.132, 23.071], [4.236, 5.27, 19.523], [0.6, 7.975, 19.533], [0.857, 0.398, 14.21], [6.119, 1.212, 16.784], [4.734, 2.229, 23.11], [8.641, 0.78, 23.113], [1.559, 8.464, 14.58], [4.324, 6.28, 17.894], [7.704, 10.325, 17.19], [3.934, 9.278, 17.852], [7.398, 7.822, 22.284], [1.835, 4.088, 21.502], [5.695, 7.845, 23.504], [10.915, 4.012, 23.09], [6.711, 9.201, 18.494], [8.972, 4.893, 15.933], [8.134, 6.861, 16.152], [9.397, 10.693, 18.593], [10.357, 9.249, 15.391], [8.705, 1.91, 20.796], [6.104, 4.193, 19.624], [9.991, 9.602, 22.906], [2.959, 6.818, 20.024], [2.657, 2.374, 18.076], [8.713, 8.711, 16.545], [9.733, 2.369, 19.08], [8.458, 8.58, 23.677], [8.744, 6.705, 21.14], [9.607, 5.632, 22.664], [6.124, 2.478, 21.677], [5.173, 9.95, 19.409], [3.148, 2.638, 22.028], [5.327, 5.919, 21.256], [1.721, 4.987, 14.924], [2.763, 5.544, 22.508], [3.412, 0.521, 23.27], [8.916, 9.536, 21.195], [6.819, 4.4, 21.522], [0.761, 2.69, 17.842], [3.771, 10.013, 20.951], [2.714, 3.946, 19.683], [10.69, 7.292, 23.15], [4.606, 9.459, 22.74], [5.305, 7.92, 14.665], [4.48, 10.591, 16.42], [5.064, 4.179, 23.585], [5.925, 0.54, 23.23], [8.452, 3.819, 22.569], [9.416, 4.28, 19.47], [8.107, 2.349, 17.828], [9.825, 6.216, 19.279], [6.454, 1.026, 19.673], [9.818, 2.324, 22.447], [4.268, 1.233, 18.587], [0.639, 0.874, 23.058], [3.01, 1.633, 16.209], [5.972, 2.557, 18.315], [7.261, 0.639, 21.604], [9.324, 1.362, 14.051], [6.468, 4.023, 16.75], [3.31, 7.872, 22.966], [2.12, 0.742, 21.537], [1.628, 11.023, 19.445], [1.727, 7.349, 21.759], [6.232, 9.293, 21.337], [0.733, 2.399, 20.911], [0.547, 5.674, 21.078], [1.269, 9.318, 21.873], [8.365, 6.571, 18.074], [6.18, 6.466, 15.9], [7.724, 2.482, 14.679], [0.63, 8.22, 11.733], [3.454, 5.65, 13.973], [3.923, 9.652, 14.736], [4.915, 5.168, 16.425], [3.069, 4.024, 12.758], [10.893, 9.742, 18.886], [2.465, 7.549, 17.92], [2.362, 9.802, 13.729], [2.064, 2.661, 14.34], [10.802, 5.473, 15.858], [0.768, 5.98, 17.591], [4.289, 4.31, 14.977], [3.02, 1.176, 12.881], [3.716, 6.785, 15.531], [4.234, 3.744, 17.76], [7.347, 7.676, 14.064], [8.033, 3.304, 16.157], [0.961, 9.264, 17.218], [8.984, 9.63, 13.792], [10.079, 7.038, 15.274], [6.132, 9.42, 15.87]]}, "notes_on_the_results": {"known_limit": "Where our DFT code holds a lanthanide's 4f shell in the core, it uses pslibrary's PAW files with an added f projector. That projector was set by agreement with VASP, so a repeat in VASP isn't wholly independent. "}, "run_times": ["melt and quench of 2 cells with the learned potential PET-MAD, 64 runs (167 atoms): 1,998 to 6,622 s each on 4 vCPUs (AMD EPYC, Intel Xeon).", "r²SCAN relaxation in our DFT code, 128 runs (167 atoms): 124 to 1,223 s each on 16 vCPUs (AMD EPYC, Intel Xeon).", "HSE06 single point in our DFT code, 4 runs (167 atoms): 518 to 1,206 s each on 16 vCPUs (AMD EPYC, Intel Xeon)."]}